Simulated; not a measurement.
{"formula": "Sr2ZnWO6", "space_group": "I4/m", "property": "infrared spectrum", "method": {"name": "r²SCAN, from the harmonic vibrations at Γ and the Born charges", "program": "dft", "known_error": "In our tests of r²SCAN on 200 measured infrared and Raman lines of 41 crystals, half of the frequencies were within 1.6% and nine in ten within 7%, soft ones worst, but no intensity was compared with a measurement."}, "notes": ["By symmetry, the optical modes are 3Ag + 3Bg + 3Eg, seen in Raman spectra alone; 4Au + 5Eu, seen in infrared spectra alone; and Bu, seen in neither.", "The lines are at their harmonic, transverse frequencies. Stability away from Γ wasn't calculated. Only some are described one by one, mostly the strongest. Intensities are areas, averaged over directions and for a mole of the formula as it's written. A relative one has the largest as 100, and is null where symmetry forbids the line. Brackets give the direction of the field that is absorbed. Only the main shares of the kinetic energy are given. A line with no motion named may still stretch bonds.", "The values leave out spin–orbit coupling.", "The remaining notes are on the crystal's structure and ground state.", "In a wide-gap oxide of Ti, V, Nb, Ta, Mo or W, the gap in r²SCAN is typically 0 to 15% below the measured edge of absorption, by our tests."], "caution": "Some of these results are doubtful; see the notes after them.", "structure": {"cell": {"a": 5.575, "c": 8.031}, "sites": [["Sr", "4d", 0, 0.5, 0.25], ["Zn", "2a", 0, 0, 0], ["W", "2b", 0, 0, 0.5], ["O", "4e", 0, 0, 0.2608], ["O", "8h", 0.2187, 0.3024, 0]], "relaxed_in": "r²SCAN", "starting_structure": "a calculated one from the Materials Project"}, "values": {"infrared_active_lines": 9, "strongest_line_cm-1": 612, "its_intensity_km_per_mol": 2508, "total_intensity_km_per_mol": 10242, "highest_polar_longitudinal_frequency_cm-1": 751, "lines": [{"frequency_cm-1": 16, "symmetry": "Eg", "relative_intensity": null, "raman_active": true, "kinetic_energy": "O 92%"}, {"frequency_cm-1": 127, "symmetry": "Eu (⊥ c)", "relative_intensity": 33, "raman_active": false, "kinetic_energy": "Sr 64%, O 18%, W 16%"}, {"frequency_cm-1": 154, "symmetry": "Au (∥ c)", "relative_intensity": 5, "raman_active": false, "kinetic_energy": "Sr 65%, W 18%"}, {"frequency_cm-1": 177, "symmetry": "Eu (⊥ c)", "relative_intensity": 58, "raman_active": false, "kinetic_energy": "Zn 74%, O 23%"}, {"frequency_cm-1": 180, "symmetry": "Au (∥ c)", "relative_intensity": 37, "raman_active": false, "kinetic_energy": "Zn 69%, O 25%"}, {"frequency_cm-1": 297, "symmetry": "Eu (⊥ c)", "relative_intensity": 79, "raman_active": false, "kinetic_energy": "O 50%, W 40%"}, {"frequency_cm-1": 298, "symmetry": "Au (∥ c)", "relative_intensity": 50, "raman_active": false, "kinetic_energy": "O 54%, W 39%"}, {"frequency_cm-1": 612, "symmetry": "Eu (⊥ c)", "relative_intensity": 100, "raman_active": false, "kinetic_energy": "O 97%", "motion": "stretches W–O"}, {"frequency_cm-1": 614, "symmetry": "Au (∥ c)", "relative_intensity": 46, "raman_active": false, "kinetic_energy": "O 97%", "motion": "stretches W–O"}, {"frequency_cm-1": 846, "symmetry": "Ag", "relative_intensity": null, "raman_active": true, "kinetic_energy": "O 100%", "motion": "stretches W–O"}], "all_absorbing_lines_cm-1": [127, 154, 177, 180, 243, 297, 298, 612, 614], "their_relative_intensities": [33, 5, 58, 37, 0, 79, 50, 100, 46]}, "ground_state": {"method": "r²SCAN", "program": "dft", "energy_above_hull_meV_per_atom": 0, "magnetic_order": "none"}, "notes_on_the_results": {"notes": ["The Born charges, as means over directions and each element's atoms, are 2.55 for Sr, 3.07 for Zn, 7.22 for W and −2.56 for O.", "The lowest vibration at Γ, at 16 cm⁻¹, is too near zero to tell whether the crystal would distort."]}, "run_times": {"this_property": ["r²SCAN DFPT Γ-point phonons, permittivity and Born charges with their ground state (10 atoms, 4×4×4 k-mesh, 4×4×4 k-mesh for the field's response in a reduced basis): 70 s on 16 vCPUs (AMD EPYC)."]}}